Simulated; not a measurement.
{"formula": "Ag2CdSiSe4", "space_group": "I-42m", "property": "Seebeck coefficient against doping and temperature", "of": {"carriers": "holes"}, "method": {"name": "Boltzmann equation at a constant relaxation time, on HSE06's bands with spin–orbit coupling, as our own script fitted them to its levels and r²SCAN's", "program": "The DFT code and BoltzTraP2 26.3.1", "known_error": "In our tests on 16 doped crystals with gaps under 1 eV in r²SCAN, it missed 66 measured coefficients by 20 μV/K in the median, and nine in ten by under 70."}, "notes": ["BoltzTraP2 interpolated the bands from 161 k-points that symmetry leaves distinct, and misses further points near the edges by about 1 meV.", "Each mass is that of one parabolic band with as many holes and the same conductivity or Seebeck coefficient.", "The values without an axis are for grains of all orientations side by side.", "While one sign of carrier conducts, the coefficient depends on how the relaxation time changes with energy, and not on its length. The second set of values has scattering in proportion to the density of states, which in doped crystals missed measurements by more, nearly always falling short, and sometimes had the wrong sign.", "The highest power factor is sought among the dopings of 10¹⁷ to 10²¹ per cm³ that give the coefficient the carriers' own sign, and leave the Fermi level within 0.5 eV of the gap.", "Doping only moves the Fermi level in the static crystal's bands, which is crude at 10²¹ per cm³. Phonon drag and polarons are left out, and whether the crystal can be so doped or so heated isn't calculated.", "The remaining notes are on the crystal's structure and ground state.", "r²SCAN+rVV10 puts Cu's and Ag's filled d levels too high, so such a compound's gap is typically 0.6 to 1.1 eV too narrow, and can close."], "caution": "Some of these results are doubtful; see the notes after them.", "structure": {"cell": {"a": 5.801, "c": 12.022}, "sites": [["Ag", "4d", 0, 0.5, 0.25], ["Cd", "2a", 0, 0, 0], ["Si", "2b", 0, 0, 0.5], ["Se", "8i", 0.2217, 0.2217, 0.3846]], "relaxed_in": "r²SCAN+rVV10", "starting_structure": "a calculated one, made by putting other elements into a structure from the Materials Project or the Crystallography Open Database and relaxing it with the learned potential PET-OMat"}, "values": {"net_doping_per_cm3": [1e+18, 1e+19, 1e+20, 1e+21], "seebeck_coefficient_microvolt_per_K": {"300 K": [590, 393, 201, 62], "600 K": [679, 481, 286, 117], "900 K": [732, 535, 338, 155]}, "seebeck_coefficient_with_scattering_by_density_of_states_microvolt_per_K": {"300 K": [520, 326, 155, 20], "600 K": [619, 421, 228, 58], "900 K": [631, 472, 277, 96]}, "seebeck_coefficient_by_axis_microvolt_per_K": {"a": {"300 K": [587, 390, 197, 58], "600 K": [673, 475, 280, 111], "900 K": [724, 527, 330, 147]}, "c": {"300 K": [630, 434, 247, 82], "600 K": [729, 531, 334, 152], "900 K": [779, 583, 385, 195]}}, "conductivity_over_relaxation_time_1e18_per_ohm_m_s": {"300 K": [0.033, 0.32, 3.1, 25], "600 K": [0.028, 0.28, 2.7, 23], "900 K": [0.024, 0.23, 2.3, 20]}, "conductivity_over_relaxation_time_by_axis_1e18_per_ohm_m_s": {"a": {"300 K": [0.045, 0.45, 4.3, 33], "600 K": [0.037, 0.37, 3.6, 29], "900 K": [0.03, 0.3, 3.0, 25]}, "c": {"300 K": [0.0074, 0.074, 0.77, 11], "600 K": [0.0093, 0.093, 0.95, 11], "900 K": [0.0099, 0.099, 1.0, 10]}}, "undoped_seebeck_coefficient_microvolt_per_K": {"900 K": -560}, "undoped_seebeck_coefficient_with_scattering_by_density_of_states_microvolt_per_K": {"900 K": -749}, "undoped_seebeck_coefficient_by_axis_microvolt_per_K": {"a": {"900 K": -512}, "c": {"900 K": -684}}, "undoped_conductivity_over_relaxation_time_1e18_per_ohm_m_s": {"900 K": 0.0014}, "undoped_conductivity_over_relaxation_time_by_axis_1e18_per_ohm_m_s": {"a": {"900 K": 0.0015}, "c": {"900 K": 0.0012}}, "undoped_carriers_of_each_sign_per_cm3": {"900 K": 7600000000000000.0}, "fermi_level_below_the_valence_band_top_eV": {"300 K": [-0.11, -0.05, 0.02, 0.16], "600 K": [-0.28, -0.16, -0.04, 0.13], "900 K": [-0.48, -0.3, -0.12, 0.1]}, "conductivity_mass_in_electron_masses": {"300 K": [0.87, 0.87, 0.9, 1.1], "600 K": [1.0, 1.0, 1.0, 1.2], "900 K": [1.2, 1.2, 1.2, 1.4]}, "seebeck_mass_in_electron_masses": {"300 K": [2.1, 2.1, 2.1, 2.1], "600 K": [2.1, 2.1, 2.1, 2.2], "900 K": [2.1, 2.1, 2.1, 2.1]}, "highest_power_factor_over_relaxation_time_1e10_W_per_m_K2_s": {"300 K": 13, "600 K": 33, "900 K": 49}, "doping_at_that_power_factor_per_cm3": {"300 K": 2e+20, "600 K": 6e+20, "900 K": 9e+20}, "seebeck_coefficient_at_that_power_factor_microvolt_per_K": {"300 K": 152, "600 K": 151, "900 K": 166}, "gap_of_these_bands_eV": 1.4}, "ground_state": {"method": "r²SCAN+rVV10", "program": "dft", "energy_above_hull_meV_per_atom": 30, "magnetic_order": "none"}, "notes_on_the_results": {"notes": ["The bands are r²SCAN's, corrected by a fit to HSE06's own levels at 36 k-points. Near the edges the fit misses a point that is left out of it by about 3 meV, on average.", "The bands have a gap of 1.40 eV, against a gap of 0.82 eV in r²SCAN with spin–orbit coupling.", "Within 0.3 eV of their top, the valence bands have maxima at Γ (one valley), at the zone-boundary point k = (0.5, 0.5, 0) (one valley, 0.01 eV lower) and at Γ (one valley, 0.11 eV lower). Here k is in the reciprocal axes of the conventional cell. Valleys with a barrier of under 15 meV between them count as one.", "At 900 K and light doping, the undoped crystal's own electrons and holes shrink the second set's values, which then hang on the gap.", "The undoped values hang on the gap, and the coefficient above all on the assumption that electrons and holes have the same relaxation time. At 900 K they hold only for a perfect crystal, since a real one's defects can outnumber so few carriers. At 900 K the coefficient can be tens of μV/K off, since the sums count no state over 18 kT from the Fermi level. At 300 and 600 K the gap is too wide for the sums to give them."]}, "run_times": {"this_property": ["r²SCAN single point, 2 runs (8 atoms): 7 s (75 k-points) and 10 s (200 k-points) on 4 vCPUs (Intel Xeon).", "r²SCAN single point with band energies, 2 runs (8 atoms, 147 k-points): 10 s (bands at 7 k-points) and 22 s (bands at 71 k-points) on 4 vCPUs (Intel Xeon).", "r²SCAN+SOC single point with band energies, 5 runs (8 atoms, 5×5×5 k-mesh): from 28 s (bands at 12 k-points) to 1.9 min (bands at 100 k-points) on 16 vCPUs (Intel Xeon), summing to 4.6 min.", "r²SCAN+SOC single point with band energies (8 atoms, 5×5×5 k-mesh, bands at 2 k-points): 53 s on 4 vCPUs (Intel Xeon).", "Gaussian-process model of a hybrid's correction to the bands, 3 runs: 1 to 3 s each on 4 vCPUs (AMD EPYC), summing to 6 s.", "HSE06+SOC single point with band energies, 2 runs (8 atoms, 16 k-points, light settings): 6.6 min (bands at 13 k-points) and 16 min (bands at 18 k-points) on 16 vCPUs (Intel Xeon).", "BoltzTraP2, band interpolation and Boltzmann transport (8 atoms, 8 bands, 161 irreducible k-points): 14 s on 4 vCPUs (AMD EPYC).", "BoltzTraP2, band interpolation and search for valleys (8 atoms, 8 bands, 161 irreducible k-points): 12 s on 4 vCPUs (AMD EPYC).", "Together these used 7.4 vCPU-hours."]}}